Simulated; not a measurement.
{"formula": "Li2B4O7", "space_group": "I4_1cd", "property": "piezoelectric response", "method": {"name": "r²SCAN, from the Berry phases and stresses of strained cells, the Born charges and the vibrations at Γ, at 0 K", "program": "dft", "known_error": "In our tests of r²SCAN on three crystals like wurtzite, d₃₃ was 2 to 20% from the measured one, and a soft crystal's coefficients, or those whose electrons' and atoms' parts largely cancel, can be much further off."}, "notes": ["The coefficients are the independent ones of one domain, in Voigt's notation, with x along a and y in the plane of a and b. e is for a held strain, and d for a free crystal. Both change sign in the inverted crystal.", "The remaining notes are on the crystal's structure and ground state.", "The gap in r²SCAN is typically 20 to 30% too narrow, by our tests."], "caution": "The crystal's structure or ground state is in some doubt; see the notes after the results.", "structure": {"cell": {"a": 9.443, "c": 10.471}, "sites": [["Li", "16b", 0.1569, 0.1727, 0], ["B", "16b", 0.0521, 0.1128, 0.7409], ["B", "16b", 0.0853, 0.3317, 0.6093], ["O", "8a", 0, 0, 0.1613], ["O", "16b", 0.058, 0.3438, 0.089], ["O", "16b", 0.0689, 0.1778, 0.3134], ["O", "16b", 0.1362, 0.2193, 0.6753]], "relaxed_in": "r²SCAN", "starting_structure": "a measured one from the Crystallography Open Database"}, "values": {"largest_longitudinal_e_C_per_m2": 0.8, "largest_longitudinal_d_pC_per_N": 20.4, "largest_shear_d_pC_per_N": 16.2, "size_of_hydrostatic_d_pC_per_N": 16.3, "largest_longitudinal_g_mV_m_per_N": 300, "largest_thickness_coupling_k2_percent": 21.6, "largest_shear_thickness_coupling_k2_percent": 12.0, "largest_clamped_film_e31f_C_per_m2": 0.37, "largest_harvesting_figure_GPa": 2.2, "e_C_per_m2": {"e15": -0.37, "e31": -0.24, "e33": -0.8}, "d_pC_per_N": {"d15": -6.4, "d31": 2.0, "d33": -20.4}, "elastic_constants_GPa": {"C11": 132, "C12": -2.0, "C13": 24.8, "C33": 44.3, "C44": 57.2, "C66": 57.9}}, "measured": ["The measured piezoelectric coefficient d₃₃ is 19.8 pC/N, along c, on a single crystal (quoted by Adamiv et al., Materials, 2010).", "Measured: C11 130.9 GPa (tetragonal).", "Measured: C11 135 GPa (tetragonal (4mm), single crystal).", "Measured: C12 8.9 GPa (single crystal, 298 K, plate resonance).", "Measured: C12 0.5 GPa (single crystal).", "Measured: C12 3.57 GPa (tetragonal (4mm), single crystal).", "Measured: C13 31.9 GPa.", "Measured: C13 30 GPa (single crystal).", "Measured: C33 54.7 GPa (single crystal, 298 K, plate resonance).", "Measured: C44 57.8 GPa (single crystal, 298 K).", "Measured: C44 58.5 GPa (tetragonal (4mm), single crystal).", "Measured: C66 46.4 GPa (tetragonal).", "Measured: C66 47.4 GPa.", "Measured: piezoelectric coefficient d15 8.07 pC/N (single crystal).", "Measured: piezoelectric coefficient d31 -2.63 pC/N (single crystal, 298 K).", "Measured: piezoelectric coefficient d33 19.4 pC/N (single crystal).", "Measured: piezoelectric coefficient d33 19.5 pC/N (single crystal, 298 K).", "Measured: piezoelectric coefficient e15 0.472 C/m² (tetragonal (4mm), single crystal).", "Measured: piezoelectric coefficient e15 0.39 C/m² (single crystal, 298 K, plate resonance).", "Measured: piezoelectric coefficient e31 0.19 C/m² (single crystal).", "Measured: piezoelectric coefficient e31 0.24 C/m² (single crystal, 298 K, plate resonance).", "Measured: piezoelectric coefficient e33 0.93 C/m² (single crystal, 298 K, plate resonance).", "Measured: piezoelectric coefficient e33 0.89 C/m² (single crystal)."], "ground_state": {"method": "r²SCAN", "program": "dft", "energy_above_hull_meV_per_atom": 1, "magnetic_order": "none"}, "notes_on_the_results": {"notes": ["The longitudinal e is largest in size along c, at −0.80 C/m². Of that, −0.09 comes from the electrons with the atoms held, and −0.71 from the atoms' shifts, to which the vibration at 213 cm⁻¹ (59% Li and 39% O, by kinetic energy) gives −0.45.", "A plate's most nearly longitudinal thickness vibration has a coupling k² of up to 21.6%, with the plate's normal along c. Along it, the static permittivity with the cell held is 5.9, and the stiffness against stretching is 44 GPa. A shear thickness vibration's k² is up to 12.0%, with the normal along (x, y, z) = (0.27, 0.00, 0.96). Its motion is along (x, y, z) = (−0.66, 0.00, 0.76), with an e of 0.48 C/m² in size and a stiffness at zero field of 31.5 GPa. The static permittivity along that normal is 6.0.", "In a film that its substrate holds in the plane, the transverse coefficient e₃₁,f, which is the charge on its faces for a stretch in the plane, is up to 0.37 C/m² in size, with the film's normal along (x, y, z) = (0.71, 0.00, 0.70). With that normal, e₃₁,f is −0.37 C/m² for a stretch along (x, y, z) = (−0.70, 0.00, 0.71), against +0.07 for one across that. Of the −0.37, −0.05 comes from the electrons with the atoms held, and −0.32 from the atoms' shifts, to which the vibration at 213 cm⁻¹ (59% Li and 39% O, by kinetic energy) gives −0.35. The harvesting figure e₃₁,f²/ε is up to 2.2 GPa, with the normal along (x, y, z) = (0.72, 0.00, 0.70), where the film's relative permittivity is 6.9.", "In size, the largest longitudinal d is 20.4 pC/N, along c. The largest voltage coefficient g of a plate with electrodes on its faces, which is d over the free crystal's permittivity, both along its normal, is 300 mV m/N, along c. The largest shear coefficient of any cut is 16.2 pC/N in size, with the field along any direction 39° from c, and the shear in a plane that contains the field. The hydrostatic coefficient, which is the polarisation that an equal pressure on all sides gives, is 16.3 pC/N in size. For a field along the polar axis, in whichever sense gives the larger result, the least of the three principal strain coefficients is −2.0 pC/N.", "The remaining notes are on the crystal's structure and ground state.", "Learned potentials relaxed some other structures of this formula and put them higher, and DFT didn't calculate them, so one may still be lower."]}, "run_times": {"this_property": ["r²SCAN DFPT Γ-point phonons, permittivity and Born charges with their ground state (52 atoms, 3×3×3 k-mesh, further k-points of its own for the field's response): 61 s on 16 vCPUs (AMD EPYC).", "r²SCAN single point with Berry-phase polarisation, 3 runs (52 atoms, 3×3×3 k-mesh): 27 to 50 s each on 4 vCPUs (Intel Xeon), summing to 1.8 min.", "r²SCAN single point with Berry-phase polarisation, 2 runs (52 atoms, 3×3×3 k-mesh): 5 to 9 s each on 16 vCPUs.", "Together these used 27 vCPU-minutes."]}}